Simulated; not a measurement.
{"formula": "Ti2GaC", "space_group": "P6_3/mmc", "property": "vacancy", "of": {"defect": "C vacancy", "charge": 0}, "method": {"name": "r²SCAN supercell, relaxed in a fixed cell", "program": "dft", "known_error": "In 25 pure metals the vacancy's energy was 0.3 eV from the measured one on average and up to 1.1 eV off; no alloy or metallic compound was checked, and of magnetic compounds only two oxides, whose O vacancies were 0.3 and 0.9 eV too high."}, "notes": ["It is in a supercell of 96 atoms that repeats every 10.6 Å.", "In the compound the chemical potential of C is at most its element's, and wherever it is lower, the vacancy costs less by as much."], "structure": {"cell": {"a": 3.068, "c": 13.356}, "sites": [["Ti", "4f", "1/3", "2/3", 0.5855], ["Ga", "2c", "1/3", "2/3", 0.25], ["C", "2a", 0, 0, 0]], "relaxed_in": "r²SCAN", "starting_structure": "a calculated one from the Materials Project"}, "values": {"formation_energy_with_its_atom_put_in_its_element_eV": 3.4, "the_same_with_no_atom_moved_eV": 3.51, "element_as": "graphite (space group P6_3/mmc)", "change_of_net_moment_muB": 0.0}, "ground_state": {"method": "r²SCAN", "program": "dft", "energy_above_hull_meV_per_atom": 0, "magnetic_order": "none"}, "notes_on_the_results": {"notes": ["Relaxing moves the nearest atoms: 6 Ti by 0.05 Å outwards on average.", "A learned potential (PET-OMat) gave DFT its first guess, and found no other low minimum by pushing the atoms around this vacancy."]}, "run_times": {"this_property": ["The learned potential PET-OMat, relaxations of a supercell with a vacancy (95 atoms, 1 defect position): 30 s on 16 vCPUs (AMD EPYC).", "r²SCAN relaxation in a fixed cell, 2 runs (18 k-points, 4 steps): 2.8 min (95 atoms) and 7.0 min (96 atoms) on 16 vCPUs (AMD EPYC).", "r²SCAN single point, 4 runs (95 atoms): from 34 s (18 k-points) to 3.3 min (18 k-points, spin-polarised) on 16 vCPUs, summing to 9.8 min.", "r²SCAN single point, 2 runs (8 atoms): 4 s (216 k-points) and 13 s (2,160 k-points) on 4 vCPUs (Intel Xeon).", "Together these used 5.4 vCPU-hours.", "Its runs, timed or not, include those on the perfect crystal, but not any shared ones behind its element's energy."]}}